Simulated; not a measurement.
{"material": "amorphous SiO₂/largely crystalline HfO₂ with an oxide layer of 75% Lu and 25% W", "family": "dipole layers between amorphous silica and largely crystalline hafnia", "design": {"dopant": "W", "codopant": "Lu", "share": 75}, "added_cations_1e14_per_cm2": {"Lu": 5.44, "W": 1.81}, "method": "Learned potentials made this structure. NEP89 quenched the two films, and PET-MAD relaxed them, and then, with every mass set to 25 u, melted the middle of the stack at 5000 K, held it at 3200 K for 4.5 ps, cooled it to 1400 K in 9 ps and then to 100 K, and relaxed it. r²SCAN at 500 eV (PAW, Γ point, dipole correction) then relaxed it for up to 12 steps, towards 0.12 eV/Å. Atoms tagged 0 stayed where the potentials put them, and those tagged 2 moved as one body. The undoped stacks' and crystalline oxides' values were calculated beforehand in the DFT code, with the same PAW files. A threshold shift is the vacuum step of a blank, which is the same stack with a layer of HfO₂, less this stack's.", "check_against_measurements": "This method missed its check: for six elements, differences between mean shifts were 0.32 V off, where 0.25 was allowed and predicting no change gives 0.44. That supports a large change's direction, and not its size. The other quantities are unchecked. No measured shift was compared for Lu. No measured shift was compared for W.", "limits": "There is no silicon channel, gate metal or fixed charge, and the layer was put at the interface by hand. The potentials have no explicit long-range electrostatics. PET-MAD's energies favour large dipoles more than r²SCAN's do, so it probably exaggerates differences between layers. The slab's free faces can set its gap. The melt's height is fixed by an assumed volume for each oxide, which the added thickness mostly repeats.", "note": "This is one small glass. Its step scatters from glass to glass by 0.6 to 1.2 V, depending on the layer, so only the mean of many is a prediction. A state's shares are as the DFT code divides it among the atoms, and another division would give other shares.", "zero_of_the_shifts": "The blank only adds HfO₂ to HfO₂, which should shift nothing, yet its vacuum step lies 0.26 ± 0.05 V from that of the stack with no layer, for an unknown cause. So the zero of these shifts is unsure by about that much, and those from the blank were mostly more negative than the measured ones. This layer's mean shift is negative from the blank and positive from the stack with no layer, so the calculation doesn't show which way it moves a threshold.", "threshold_shift_of_all_cells_V": {"mean": -0.104, "standard_error": 0.07, "cells": 127, "mean_from_the_stack_with_no_layer": 0.164}, "r2SCAN": {"vacuum_step_hafnia_less_silica_eV": -1.361, "slab_gap_eV": 3.728, "highest_filled_state_shares": {"O": 0.93, "Si": 0.03, "Hf": 0.0, "W": 0.0, "Lu": 0.04}, "lowest_empty_state_shares": {"O": 0.38, "Si": 0.01, "Hf": 0.02, "W": 0.57, "Lu": 0.03}, "threshold_shift_V": -0.209, "largest_force_left_eV_per_angstrom": 0.119, "dopants": {"Lu": {"effective_coordination_number": 5.36, "oxygen_bond_angstrom": 2.215, "share_of_its_oxygens_on_Si": 0.44, "share_of_its_oxygens_on_Hf": 0.59}, "W": {"effective_coordination_number": 4.33, "oxygen_bond_angstrom": 1.805, "share_of_its_oxygens_on_Si": 0.33, "share_of_its_oxygens_on_Hf": 0.22}}, "Si_O_Si_bridges": 40, "oxygens_on_one_Si": 16, "O_O_bonds": 0}, "structure_from_the_learned_potentials": {"cell_angstrom": [10.5, 10.5, 30.0], "elements": "O Si Si O O Si Si O O Si O O O O O O Si Si O O O O O Si O O O O O Si O O Si Si Si O O O O O Si O Si O O Si O Si O O O O O O Si Si Si O Si O Si O O O O O Si Si Si O O O O O O O Hf O O Hf Hf O Hf O Hf O O Hf O O O Hf O O Hf O Hf O O Hf O O O O Hf O O O Hf Hf O O O Hf O Hf O Hf O O O Hf O Hf O Hf O O O Hf O O Hf O O Hf O Hf O O O Hf O O O O W Lu O O Lu O O O O Lu O Lu O O Lu O O Lu O W O", "tags": "01110110100100100000110011110000010110001101001101000110001101001101100012212112121121211212222111121122221221122221211121122112121112212211212211111111111111111111111", "positions_angstrom": [[3.617, 1.126, 7.591], [0.225, 1.202, 11.822], [3.927, 3.842, 16.601], [6.147, 9.706, 16.948], [2.63, 7.328, 5.764], [7.713, 3.063, 10.897], [3.256, 0.966, 11.55], [6.095, 4.151, 6.001], [8.589, 5.53, 13.515], [1.507, 3.139, 6.387], [9.418, 0.23, 6.218], [2.195, 8.118, 10.37], [2.141, 4.634, 6.148], [0.182, 6.115, 6.21], [6.183, 3.018, 10.37], [10.441, 2.784, 6.054], [6.279, 2.517, 6.191], [1.749, 6.162, 6.54], [7.219, 9.412, 7.069], [8.988, 1.961, 8.141], [3.678, 9.922, 11.424], [0.019, 2.864, 12.084], [2.459, 2.173, 5.49], [8.832, 9.543, 7.17], [7.614, 3.25, 12.49], [4.72, 7.588, 11.44], [4.415, 0.224, 15.484], [2.383, 4.297, 11.341], [9.32, 8.074, 6.774], [2.61, 7.685, 8.859], [4.846, 8.746, 6.531], [6.202, 2.205, 7.79], [6.778, 5.261, 6.991], [4.776, 9.331, 16.214], [9.443, 6.507, 7.146], [8.306, 1.599, 10.498], [4.123, 1.677, 12.675], [1.699, 2.822, 7.982], [9.465, 6.393, 8.777], [7.808, 2.2, 5.739], [9.581, 6.608, 12.82], [6.824, 6.399, 10.269], [3.26, 8.761, 6.307], [9.157, 6.833, 11.29], [5.09, 1.649, 5.474], [9.194, 1.832, 6.516], [3.02, 1.615, 10.09], [3.257, 8.37, 11.631], [9.324, 9.931, 8.669], [8.538, 4.38, 10.335], [3.969, 6.852, 9.173], [2.619, 8.9, 7.785], [6.53, 4.688, 8.491], [9.758, 0.355, 12.728], [7.43, 4.388, 13.603], [3.077, 2.262, 8.618], [6.088, 8.315, 7.437], [6.265, 6.781, 6.947], [8.436, 6.004, 10.072], [1.768, 1.007, 12.315], [3.602, 1.123, 5.96], [2.639, 7.977, 13.042], [8.343, 5.433, 6.647], [1.749, 6.509, 8.147], [2.391, 3.326, 16.788], [9.618, 7.851, 13.86], [5.746, 3.326, 8.868], [9.308, 0.941, 9.363], [5.378, 7.195, 10.015], [5.972, 8.356, 9.07], [3.092, 10.142, 5.457], [4.138, 3.494, 8.718], [0.858, 6.823, 15.847], [0.348, 7.819, 22.52], [0.397, 9.57, 24.474], [6.797, 2.484, 20.864], [1.763, 9.569, 22.999], [6.62, 0.905, 18.907], [1.482, 8.004, 18.764], [7.011, 2.562, 23.018], [0.352, 7.675, 20.341], [5.6, 0.817, 22.529], [8.058, 2.421, 19.188], [1.655, 4.308, 18.935], [9.603, 4.313, 24.11], [9.161, 0.586, 19.219], [8.455, 9.566, 24.54], [0.439, 4.375, 20.493], [4.599, 2.798, 15.577], [8.123, 4.312, 22.731], [4.034, 0.862, 18.578], [7.011, 6.063, 23.017], [3.198, 9.567, 24.534], [8.457, 6.066, 24.54], [1.762, 2.568, 22.997], [4.262, 2.655, 20.475], [5.43, 7.7, 20.421], [9.603, 5.823, 20.34], [1.528, 6.091, 20.961], [7.015, 9.564, 23.013], [1.223, 9.617, 20.782], [4.108, 9.324, 20.184], [5.641, 2.562, 24.49], [5.596, 4.312, 22.531], [1.761, 6.069, 22.999], [2.877, 7.819, 22.715], [2.11, 3.541, 13.986], [8.126, 7.814, 22.726], [9.601, 7.815, 24.109], [5.523, 4.337, 20.331], [9.604, 2.78, 20.462], [5.597, 7.808, 22.531], [8.456, 2.562, 24.543], [9.604, 0.815, 24.108], [5.642, 6.06, 24.49], [2.618, 9.616, 18.872], [0.346, 4.317, 22.518], [5.34, 0.716, 20.401], [1.532, 0.907, 18.823], [4.735, 8.101, 15.113], [0.399, 2.568, 24.475], [9.27, 7.137, 15.916], [4.573, 3.512, 18.09], [4.344, 4.316, 24.112], [5.641, 9.564, 24.481], [5.588, 6.297, 15.18], [4.45, 5.976, 20.088], [2.88, 0.816, 22.713], [9.424, 6.035, 17.596], [4.345, 7.815, 24.112], [7.165, 4.361, 19.029], [3.456, 8.915, 17.102], [2.819, 2.585, 19.029], [2.876, 4.321, 22.716], [0.397, 6.066, 24.476], [0.22, 0.969, 20.385], [0.351, 0.822, 22.518], [4.346, 0.815, 24.11], [6.594, 7.648, 18.788], [1.614, 2.527, 20.843], [8.128, 0.814, 22.723], [8.07, 6.261, 19.144], [3.199, 2.567, 24.526], [3.199, 6.069, 24.531], [0.542, 5.84, 12.81], [9.713, 1.46, 15.498], [9.023, 2.948, 16.107], [2.33, 8.185, 15.089], [9.708, 3.297, 17.789], [6.853, 6.104, 20.926], [0.831, 4.964, 17.033], [0.191, 0.966, 10.213], [7.548, 2.25, 17.102], [1.573, 10.123, 14.922], [6.609, 9.578, 20.858], [3.077, 1.523, 14.454], [6.032, 5.194, 13.625], [7.839, 9.512, 18.415], [7.609, 3.609, 15.012], [10.11, 4.236, 15.412], [5.542, 1.423, 17.026], [9.085, 8.134, 19.504], [4.133, 5.394, 16.188], [10.04, 10.032, 14.607], [9.085, 8.984, 16.44], [1.25, 4.15, 12.574], [7.292, 6.6, 15.957]]}, "structure_after_r2SCAN": {"cell_angstrom": [10.5, 10.5, 30.0], "elements": "O Si Si O O Si Si O O Si O O O O O O Si Si O O O O O Si O O O O O Si O O Si Si Si O O O O O Si O Si O O Si O Si O O O O O O Si Si Si O Si O Si O O O O O Si Si Si O O O O O O O Hf O O Hf Hf O Hf O Hf O O Hf O O O Hf O O Hf O Hf O O Hf O O O O Hf O O O Hf Hf O O O Hf O Hf O Hf O O O Hf O Hf O Hf O O O Hf O O Hf O O Hf O Hf O O O Hf O O O O W Lu O O Lu O O O O Lu O Lu O O Lu O O Lu O W O", "tags": "01110110100100100000110011110000010110001101001101000110001101001101100012212112121121211212222111121122221221122221211121122112121112212211212211111111111111111111111", "positions_angstrom": [[3.617, 1.126, 7.591], [0.283, 1.188, 11.783], [4.065, 3.82, 16.528], [6.281, 9.701, 16.884], [2.63, 7.328, 5.764], [7.727, 3.049, 10.892], [3.304, 0.951, 11.533], [6.095, 4.151, 6.001], [8.668, 5.489, 13.433], [1.507, 3.139, 6.387], [9.418, 0.23, 6.218], [2.201, 8.117, 10.372], [2.141, 4.634, 6.148], [0.182, 6.115, 6.21], [6.198, 3.008, 10.363], [10.441, 2.784, 6.054], [6.279, 2.517, 6.191], [1.749, 6.162, 6.54], [7.219, 9.412, 7.069], [8.988, 1.961, 8.141], [3.724, 9.91, 11.386], [0.078, 2.844, 12.071], [2.459, 2.173, 5.49], [8.832, 9.543, 7.17], [7.644, 3.205, 12.491], [4.727, 7.572, 11.438], [4.504, 0.22, 15.456], [2.446, 4.252, 11.271], [9.32, 8.074, 6.774], [2.61, 7.685, 8.859], [4.846, 8.746, 6.531], [6.202, 2.205, 7.79], [6.778, 5.261, 6.991], [4.905, 9.325, 16.158], [9.443, 6.507, 7.146], [8.332, 1.591, 10.497], [4.177, 1.658, 12.656], [1.699, 2.822, 7.982], [9.465, 6.393, 8.777], [7.808, 2.2, 5.739], [9.641, 6.588, 12.758], [6.824, 6.392, 10.261], [3.26, 8.761, 6.307], [9.161, 6.862, 11.256], [5.09, 1.649, 5.474], [9.194, 1.832, 6.516], [3.044, 1.603, 10.08], [3.276, 8.37, 11.621], [9.324, 9.931, 8.669], [8.54, 4.38, 10.343], [3.969, 6.852, 9.173], [2.619, 8.9, 7.785], [6.53, 4.688, 8.491], [9.825, 0.301, 12.659], [7.481, 4.386, 13.562], [3.077, 2.262, 8.618], [6.088, 8.315, 7.437], [6.265, 6.781, 6.947], [8.435, 6.002, 10.066], [1.819, 0.992, 12.293], [3.602, 1.123, 5.96], [2.667, 8.002, 13.042], [8.343, 5.433, 6.647], [1.749, 6.509, 8.147], [2.535, 3.264, 16.699], [9.687, 7.822, 13.813], [5.746, 3.326, 8.868], [9.324, 0.939, 9.359], [5.382, 7.19, 10.012], [5.972, 8.356, 9.07], [3.092, 10.142, 5.457], [4.138, 3.494, 8.718], [0.959, 6.785, 15.786], [0.54, 7.803, 22.481], [0.589, 9.554, 24.436], [6.998, 2.464, 20.829], [1.955, 9.552, 22.961], [6.786, 0.889, 18.862], [1.65, 7.99, 18.718], [7.204, 2.546, 22.979], [0.536, 7.653, 20.296], [5.792, 0.8, 22.491], [8.233, 2.407, 19.134], [1.808, 4.277, 18.854], [9.796, 4.297, 24.071], [9.326, 0.561, 19.201], [8.648, 9.55, 24.501], [0.648, 4.363, 20.451], [4.749, 2.791, 15.5], [8.315, 4.296, 22.692], [4.194, 0.835, 18.559], [7.204, 6.047, 22.979], [3.39, 9.55, 24.495], [8.65, 6.05, 24.501], [1.955, 2.552, 22.958], [4.456, 2.643, 20.421], [5.619, 7.675, 20.382], [9.81, 5.792, 20.257], [1.724, 6.077, 20.919], [7.207, 9.548, 22.975], [1.422, 9.606, 20.739], [4.297, 9.297, 20.147], [5.834, 2.546, 24.452], [5.788, 4.295, 22.493], [1.954, 6.052, 22.961], [3.07, 7.803, 22.677], [2.193, 3.573, 13.937], [8.318, 7.798, 22.688], [9.794, 7.799, 24.071], [5.714, 4.317, 20.309], [9.806, 2.776, 20.375], [5.79, 7.791, 22.492], [8.648, 2.546, 24.504], [9.796, 0.799, 24.07], [5.834, 6.044, 24.452], [2.786, 9.605, 18.854], [0.538, 4.301, 22.479], [5.524, 0.689, 20.361], [1.692, 0.896, 18.778], [4.841, 8.107, 15.05], [0.591, 2.552, 24.436], [9.374, 7.11, 15.857], [4.715, 3.48, 18.011], [4.537, 4.3, 24.073], [5.833, 9.548, 24.442], [5.682, 6.298, 15.097], [4.647, 5.951, 20.064], [3.072, 0.8, 22.675], [9.52, 5.984, 17.506], [4.537, 7.799, 24.073], [7.332, 4.342, 18.999], [3.604, 8.901, 17.076], [2.993, 2.564, 18.985], [3.068, 4.304, 22.677], [0.59, 6.05, 24.437], [0.394, 0.96, 20.338], [0.543, 0.806, 22.479], [4.538, 0.799, 24.072], [6.773, 7.629, 18.74], [1.811, 2.514, 20.802], [8.321, 0.798, 22.684], [8.252, 6.24, 19.102], [3.391, 2.551, 24.488], [3.391, 6.053, 24.492], [0.605, 5.834, 12.702], [9.73, 1.459, 15.345], [9.108, 2.957, 16.014], [2.428, 8.193, 15.104], [9.848, 3.263, 17.682], [7.055, 6.1, 20.892], [0.953, 4.909, 16.946], [0.23, 0.98, 10.17], [7.669, 2.259, 17.061], [1.634, 10.119, 14.922], [6.802, 9.562, 20.815], [3.148, 1.539, 14.452], [6.089, 5.202, 13.536], [8.0, 9.488, 18.372], [7.661, 3.681, 15.012], [10.218, 4.22, 15.306], [5.677, 1.415, 16.979], [9.267, 8.105, 19.456], [4.248, 5.38, 16.132], [10.108, 10.005, 14.552], [9.197, 8.949, 16.413], [1.31, 4.137, 12.524], [7.388, 6.609, 15.84]]}, "run_times": ["melt and quench of 2 cells with the learned potential PET-MAD, 64 runs (167 atoms): 3,317 to 6,830 s each on 4 vCPUs (AMD EPYC).", "r²SCAN relaxation, 128 runs (167 atoms): 148 to 882 s each on 16 vCPUs (AMD EPYC, Intel Xeon).", "HSE06 single point, 4 runs (167 atoms): 535 to 853 s each on 16 vCPUs (AMD EPYC, Intel Xeon)."]}